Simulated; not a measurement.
{"formula": "TiCoIrIn", "space_group": "F-43m", "property": "orbital make-up of the electronic states", "method": {"name": "r²SCAN, with Löwdin's projections of the states", "program": "our DFT code", "known_error": "In our tests on 61 crystals, our DFT code and VASP agreed within 0.05 eV on a centre and 1 point on a share nine times in ten, but another choice of orbitals often changes a share by 10 to 60% of itself, and typically moves a centre by 0.1 eV, or by 0.3 for an early metal's d and 0.7 for a metal's p."}, "notes": ["Our DFT code projects the states on free atoms' orbitals, made orthogonal by Löwdin's method, and our own script averages over energy, so counts and shares are approximate.", "A shell's centre is the mean energy of the middle 80% of its filled states, over all its element's atoms, and its marks are the means around their 10% and 90% points. Its count includes its share of the bonds, so a formally empty shell has one too.", "Energies are from the Fermi level, and states are counted down to −12 eV, or −17 for Ti 3d, In 5s and In 5p. A shell may have gaps between its marks, so its centre is a mean and needn't be a level. Weight in a distant band can pull a mark far out, and the centre too.", "Densities of states are of both spins, and are converged to about 5%, except beside narrow peaks and in dips. Those at the Fermi level are averaged over about 0.1 eV, so beside a steep edge they take in its tail.", "The rest of the states lies in shells that aren't named, such as most elements' outer s, or in no orbital, as between the atoms. Most metals' empty p shells aren't projected on, so their neighbours' counts and shares take in part of that weight.", "These states are calculated without spin–orbit coupling, which would split In 5p and Ir 5d.", "The remaining notes are on the crystal's structure and ground state.", "r²SCAN puts the magnetic metals Cr, Fe and Co too low in energy beside many of their compounds, so one that has been made can seem unstable, most of all where that element is among its competing phases.", "r²SCAN can give a metal moments that are too large, or that the real one lacks, and can choose the wrong order."], "values": {"filled_shells": {"Ti 3d": {"electrons_per_atom": 2.8, "centre_eV": -2.38, "lower_mark_eV": -5.0, "upper_mark_eV": -0.6}, "Co 3d": {"electrons_per_atom": 7.8, "centre_eV": -2.2, "lower_mark_eV": -3.8, "upper_mark_eV": -1.0}, "Ir 5d": {"electrons_per_atom": 8.1, "centre_eV": -3.09, "lower_mark_eV": -4.8, "upper_mark_eV": -1.5}, "In 5s": {"electrons_per_atom": 1.2, "centre_eV": -7.07, "lower_mark_eV": -8.9, "upper_mark_eV": -2.7}, "In 5p": {"electrons_per_atom": 2.6, "centre_eV": -3.7, "lower_mark_eV": -6.3, "upper_mark_eV": -0.9}}, "states_at_the_fermi_level_per_eV_per_atom": 0.34, "mean_states_per_eV_per_atom_in_ranges_from_the_fermi_level": {"−1.5 to 0 eV": 0.84, "−0.3 to 0 eV": 0.31, "0 to 0.3 eV": 0.37, "0 to 1.5 eV": 0.66}, "shares_at_the_fermi_level_percent": {"Ti 3d": 37, "Co 3d": 20, "Ir 5d": 19, "In 5p": 14, "In 5s": 1, "the rest": 8}, "states_at_the_fermi_level_per_eV_per_atom_of_its_element": {"Ti 3d": 0.5, "Co 3d": 0.27, "Ir 5d": 0.26, "In 5s": 0.02, "In 5p": 0.19}}, "structure": {"cell": {"a": 6.228}, "sites": [["Ti", "4a", 0, 0, 0], ["Co", "4c", 0.25, 0.25, 0.25], ["Ir", "4d", 0.75, 0.75, 0.75], ["In", "4b", 0.5, 0.5, 0.5]], "relaxed_in": "r²SCAN", "starting_structure": "a calculated one from the Open Quantum Materials Database"}, "ground_state": {"method": "r²SCAN", "program": "our DFT code", "energy_above_hull_meV_per_atom": 3, "magnetic_order": "antiferromagnetic"}, "notes_on_the_results": {"notes": ["Within 1.5 eV of the Fermi level the density of states, per eV and atom and averaged over about 0.1 eV, is highest (2.07) at the upper end of that range. Within 1.5 eV of the Fermi level it is lowest (0.023) at +0.80 eV."]}, "run_times": {"this_property": ["Our DFT code, r²SCAN single point with density of states (8 atoms, 384 k-points, 2,475-point k-mesh for the density of states, spin-polarised): 40 s on 16 vCPUs (AMD EPYC)."]}}